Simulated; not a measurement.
{"property": "hyperfine couplings of a paramagnetic defect, as ESR and ENDOR would see them", "host": "wurtzite ZnO", "formula": "ZnO", "defect": "Li on a site of Zn next to a vacancy of O", "symbol": "Li_Zn–v_O", "charge": 0, "spin_S": "1/2", "method": "Every coupling is calculated by DFT, and not measured, in the plane-wave PAW program VASP 6.6.1 (a patched build), with the tensors as in Szász, Hornos, Marsman and Gali (Phys. Rev. B 88, 075202). Each is under its method's name: the screened hybrid HSE06; DD-PBE0, an unscreened hybrid with a share of 1/ε∞ = 0.229 of exact exchange (with ε∞ from r²SCAN in our DFT code); the meta-GGA r²SCAN; or the GGA PBEsol. With less exact exchange a trapped carrier tends to spread further. The cell has 140 sites, on r²SCAN's lattice from our DFT code, with one mean-value k-point, a cutoff of 435 eV and the PAW files Li_sv_GW, O and Zn_GW. The starting structure and the spin came from an earlier search over sites, shapes and spins, in r²SCAN and HSE06 in our DFT code. HSE06 relaxed it at that spin, aiming at forces under 0.05 eV/Å. Each method was then made self-consistent at that one structure and spin, from HSE06's orbitals. To show the one k-point's error, which is probably smaller in the hybrids, PBEsol was also run on a 2×2×2 Monkhorst–Pack mesh. The contact term includes VASP's perturbative term for the core's polarisation at O, which VASP finds with a GGA's potential in every method. It leaves out the frozen core's polarisation at Zn. The calculation is scalar-relativistic, with no spin–orbit coupling, and so has no g shift and no orbital term. It has no vibrations either. Nuclear spins, moments and abundances are from EasySpin's table, after Stone (IAEA INDC(NDS)-0658 and 0650). For Zn the quadrupole moment is from Stone's later table (INDC(NDS)-0833).", "lab_check": "For nuclei other than transition-metal guests' own, the method passed its check against 73 measured couplings of 45 centres: HSE06's median error in a coupling's size was 7%, with 65 within 30%. DD-PBE0's was 7%, r²SCAN's 10% and PBEsol's 19%. HSE06's median error in 16 measured quadrupole couplings' sizes was 8%, and 58 of 71 centres had the point group of their source's model. Signs weren't checked, and many of the measured values were read from abstracts or from others' tables. Another 8 measured centres have no finished calculation.", "known_error": "In tests in HSE06 on a few centres, the largest coupling of the atom with the most spin changed by up to 7% in a cell twice as large (5 centres, in SiC, AlN, Si₃N₄ and HfO₂), by up to 3% with a higher cutoff and finer grids (9 centres), and by under 1% when relaxed further (10). In the first two of those tests, weaker couplings changed by up to 11% and 6%. All of those were at the Γ point. For five more centres in smaller cells of InGaZnO₄, In₂O₃ and ZnO, three of them at a mean-value point, the higher cutoff and finer grids changed none by over 4%. In narrower gaps the spin reaches further, and the errors are larger: for Se⁺ in Si, in PBEsol, 512 sites on a mesh changed the nearest Si's coupling by about 20%, and a weaker one by over a factor of two. Each PAW file was tested on a few small radicals or free ions, against all-electron X2C in PySCF in the same functional, with the coupling's operator by our own code. Each isotope below has VASP's error in a for the worst test with s-like spin, and for the worst with pure p or d spin, whose a comes from polarisation alone, where there was such a test. Those errors are percentages of the all-electron HSE06 value, and a positive one lies on the side away from zero. With p or d spin, much of r²SCAN's and PBEsol's difference from HSE06 in a is this error in the core's treatment, so b and the atoms' spins compare the functionals more fairly. The field gradients weren't tested in that way. Quadrupole couplings of B, Zn, Ga, Ge and In may be somewhat off. Searching 61 defects again, with three times the random moves, found a lower state at 7 of their 183 stable charges (4%).", "definitions": "Couplings are for H = S·A·I, with the state's whole spin S, and include the sign of the isotope's magnetic moment. The isotropic part a is the contact term. The axial part b is half of the dipolar principal value of largest size, so an axial tensor has a + 2b along its axis and a − b across it. At g = 2, 28.0 MHz splits a line by 1 mT. Vzz is the electric field gradient's principal value of largest size, and η is |Vxx − Vyy|/|Vzz|. In the methods other than HSE06, b and Vzz are from the principal values whose axes lie nearest to HSE06's. An atom's spin is the net spin, in electrons, of all the space that is nearer to it than to any other atom, so a vacancy's is shared among its neighbours. The parts by angular momentum are those within its PAW sphere, which misses much of a diffuse orbital and can take in some of a neighbour's. Places are in Å from the defect's middle. They and the axes are in the Cartesian frame of the primitive cell below. A small v is a vacancy.", "notes": ["In the search this charge was never the lowest, at any Fermi level in the gap, so it would be seen only out of equilibrium, as after light or irradiation.", "The quadrupole coupling of Li may be somewhat too large. "], "structure_in_HSE06": {"in_words": "One Li lies 0.34 Å from a 4-fold site of Zn, with 3 O at 1.88 Å. A 4-fold site of O is empty, 2.31 Å from the Li.", "atoms_as_element_x_y_z_spin": ["Li 0.95 -0.55 0.37 0.05", "O 2.30 0.53 -0.36 0.01", "O 0.69 -2.25 -0.36 0.01", "O 0.68 -0.40 2.23 0.01", "Zn -2.61 -0.38 0.25 0.20", "Zn -0.98 2.45 0.25 0.20", "Zn -0.97 0.56 -2.42 0.18"]}, "spin_on_all_atoms_by_element": {"HSE06": {"Li": 0.05, "O": 0.32, "Zn": 0.63}, "DD-PBE0": {"Li": 0.05, "O": 0.33, "Zn": 0.62}, "r²SCAN": {"Li": 0.04, "O": 0.37, "Zn": 0.59}, "PBEsol": {"Li": 0.04, "O": 0.41, "Zn": 0.55}, "PBEsol on the mesh": {"Li": 0.04, "O": 0.41, "Zn": 0.55}}, "isotopes": {"⁷Li": {"I": "3/2", "γ/2π_MHz/T": 16.548, "Q_barn": -0.04, "natural_abundance_percent": 92.41, "tests_on_radicals": {"with s-like spin": {"all_electron_a_in_HSE06_MHz": 385, "VASP's_error_percent": {"HSE06": -5, "r²SCAN": -7, "PBEsol": -4}}}}, "⁶⁷Zn": {"I": "5/2", "γ/2π_MHz/T": 2.669, "Q_barn": 0.122, "natural_abundance_percent": 4.1, "tests_on_radicals": {"with s-like spin": {"all_electron_a_in_HSE06_MHz": 577, "VASP's_error_percent": {"HSE06": -2, "r²SCAN": -1, "PBEsol": 0}}, "VASP's_error_in_b_in_HSE06_percent": 3}}, "¹⁷O": {"I": "5/2", "γ/2π_MHz/T": -5.774, "Q_barn": -0.0256, "natural_abundance_percent": 0.038, "tests_on_radicals": {"with s-like spin": {"all_electron_a_in_HSE06_MHz": -275, "VASP's_error_percent": {"HSE06": 3, "r²SCAN": 15, "PBEsol": 6}}, "with pure p spin": {"all_electron_a_in_HSE06_MHz": -58.8, "VASP's_error_percent": {"HSE06": 5, "r²SCAN": 69, "PBEsol": 19}}, "VASP's_error_in_b_in_HSE06_percent": 2}}}, "about_the_shells": "No symmetry was imposed on the runs. The approximate point group has those of the crystal's operations that keep the nearby atoms within 0.07 Å (0.2 Å in a flexible network, if its bonds match), and the main spins and their couplings within 15%, in HSE06 or on a mesh if one was run. Spins and tensors are averaged over it, since the supercell and its k-point often have less symmetry than the defect. Where they split like nuclei by more than that, the group found is too low. A shell is the nuclei of one element that lie about as far from the defect's middle and whose principal values match within about 5% of the largest, by symmetry or by chance. Its values are their mean, and its place, neighbours and axis are those of one of them. Only the defect's own atoms, those with the most spin and the most strongly coupled are given, and none that lies nearly as close to the defect's image in the next cell. The values are for one frozen structure, whose spin can be gathered on fewer atoms than ESR finds. A real centre that hops or tunnels between like distortions shows their average, and one on another of the host's sites may differ.", "approximate_point_group": "Cs", "shells": [{"nucleus": "⁷Li", "count": 1, "role": "the defect's own", "place_Å": "0.95 -0.55 0.37", "from_the_nearest_atom_with_the_most_spin_Å": 3.56, "neighbours": "3 O at 1.88 Å", "spin_on_each_atom": {"HSE06": 0.05, "DD-PBE0": 0.05, "r²SCAN": 0.042, "PBEsol": 0.038, "PBEsol on the mesh": 0.039}, "spin_in_its_sphere_in_HSE06": {"p": 0.001}, "isotropic_a_MHz": {"HSE06": 1.76, "DD-PBE0": 1.78, "PBEsol": 1.76, "PBEsol on the mesh": 1.9}, "axial_b_MHz": {"HSE06": 1.01, "DD-PBE0": 0.99, "r²SCAN": 0.88, "PBEsol": 0.76, "PBEsol on the mesh": 0.77}, "principal_values_in_HSE06_MHz": [3.78, 0.76, 0.75], "axis_of_b_in_HSE06": "0.82 -0.48 0.31", "quadrupole_coupling_eQVzz/h_MHz": {"HSE06": -0.41, "DD-PBE0": -0.4, "r²SCAN": -0.42, "PBEsol": -0.39, "PBEsol on the mesh": -0.39}, "η_in_HSE06": 0.11}, {"nucleus": "⁶⁷Zn", "count": 2, "role": "the one with the most spin in HSE06", "place_Å": "-0.98 2.45 0.25", "neighbours": "3 O at 1.94 to 1.95 Å", "spin_on_each_atom": {"HSE06": 0.201, "DD-PBE0": 0.198, "r²SCAN": 0.186, "PBEsol": 0.158, "PBEsol on the mesh": 0.157}, "spin_in_its_sphere_in_HSE06": {"s": 0.029, "p": 0.034, "d": 0.006}, "isotropic_a_MHz": {"HSE06": 120, "DD-PBE0": 120, "r²SCAN": 117, "PBEsol": 106, "PBEsol on the mesh": 105}, "axial_b_MHz": {"HSE06": 6.97, "DD-PBE0": 6.96, "r²SCAN": 6.83, "PBEsol": 5.79, "PBEsol on the mesh": 5.75}, "principal_values_in_HSE06_MHz": [134, 114, 113], "axis_of_b_in_HSE06": "0.06 0.94 0.34", "quadrupole_coupling_eQVzz/h_MHz": {"HSE06": 29.9, "DD-PBE0": 30.0, "r²SCAN": 29.7, "PBEsol": 31.5, "PBEsol on the mesh": 31.7}, "η_in_HSE06": 0.08}, {"nucleus": "⁶⁷Zn", "count": 1, "place_Å": "-0.97 0.56 -2.42", "from_the_nearest_atom_with_the_most_spin_Å": 3.27, "neighbours": "3 O at 1.93 to 1.94 Å", "spin_on_each_atom": {"HSE06": 0.179, "DD-PBE0": 0.177, "r²SCAN": 0.165, "PBEsol": 0.141, "PBEsol on the mesh": 0.14}, "spin_in_its_sphere_in_HSE06": {"s": 0.021, "p": 0.029, "d": 0.007}, "isotropic_a_MHz": {"HSE06": 88.7, "DD-PBE0": 88.0, "r²SCAN": 85.5, "PBEsol": 79.6, "PBEsol on the mesh": 77.9}, "axial_b_MHz": {"HSE06": 6.29, "DD-PBE0": 6.29, "r²SCAN": 6.18, "PBEsol": 5.25, "PBEsol on the mesh": 5.22}, "principal_values_in_HSE06_MHz": [101, 82.5, 82.3], "axis_of_b_in_HSE06": "-0.05 0.03 1.00", "quadrupole_coupling_eQVzz/h_MHz": {"HSE06": 34.0, "DD-PBE0": 34.2, "r²SCAN": 33.9, "PBEsol": 35.4, "PBEsol on the mesh": 35.6}, "η_in_HSE06": 0.01}, {"nucleus": "¹⁷O", "count": 2, "place_Å": "-4.19 0.56 -0.38", "from_the_nearest_atom_with_the_most_spin_Å": 1.94, "neighbours": "4 Zn at 1.94 to 1.99 Å", "spin_on_each_atom": {"HSE06": 0.034, "DD-PBE0": 0.035, "r²SCAN": 0.035, "PBEsol": 0.035, "PBEsol on the mesh": 0.034}, "spin_in_its_sphere_in_HSE06": {"s": 0.003, "p": 0.025}, "isotropic_a_MHz": {"HSE06": -26.2, "DD-PBE0": -26.0, "r²SCAN": -24.2, "PBEsol": -22.2, "PBEsol on the mesh": -22.2}, "core's_part_of_a_in_HSE06_MHz": 3.84, "axial_b_MHz": {"HSE06": -5.14, "DD-PBE0": -5.2, "r²SCAN": -5.44, "PBEsol": -4.91, "PBEsol on the mesh": -4.76}, "principal_values_in_HSE06_MHz": [-36.5, -21.1, -21.0], "axis_of_b_in_HSE06": "1.00 0.02 0.04", "quadrupole_coupling_eQVzz/h_MHz": {"HSE06": -0.72, "DD-PBE0": -0.73, "r²SCAN": -0.76, "PBEsol": -0.85, "PBEsol on the mesh": -0.85}, "η_in_HSE06": 0.16}, {"nucleus": "¹⁷O", "count": 2, "place_Å": "-0.96 2.42 -2.96", "from_the_nearest_atom_with_the_most_spin_Å": 3.22, "neighbours": "4 Zn at 1.94 to 2.00 Å", "spin_on_each_atom": {"HSE06": 0.032, "DD-PBE0": 0.033, "r²SCAN": 0.034, "PBEsol": 0.033, "PBEsol on the mesh": 0.032}, "spin_in_its_sphere_in_HSE06": {"s": 0.003, "p": 0.024}, "isotropic_a_MHz": {"HSE06": -24.9, "DD-PBE0": -24.7, "r²SCAN": -23.4, "PBEsol": -21.5, "PBEsol on the mesh": -21.3}, "core's_part_of_a_in_HSE06_MHz": 3.76, "axial_b_MHz": {"HSE06": -5.01, "DD-PBE0": -5.07, "r²SCAN": -5.32, "PBEsol": -4.79, "PBEsol on the mesh": -4.63}, "principal_values_in_HSE06_MHz": [-34.9, -19.9, -19.8], "axis_of_b_in_HSE06": "-0.03 -0.56 0.83", "quadrupole_coupling_eQVzz/h_MHz": {"HSE06": -0.79, "DD-PBE0": -0.79, "r²SCAN": -0.81, "PBEsol": -0.87, "PBEsol on the mesh": -0.88}, "η_in_HSE06": 0.15}, {"nucleus": "¹⁷O", "count": 2, "place_Å": "-0.95 2.40 2.20", "from_the_nearest_atom_with_the_most_spin_Å": 1.95, "neighbours": "4 Zn at 1.95 to 1.99 Å", "spin_on_each_atom": {"HSE06": 0.024, "DD-PBE0": 0.024, "r²SCAN": 0.025, "PBEsol": 0.024, "PBEsol on the mesh": 0.025}, "spin_in_its_sphere_in_HSE06": {"s": 0.002, "p": 0.018}, "isotropic_a_MHz": {"HSE06": -20.3, "DD-PBE0": -20.2, "r²SCAN": -19.1, "PBEsol": -18.3, "PBEsol on the mesh": -18.4}, "core's_part_of_a_in_HSE06_MHz": 2.71, "axial_b_MHz": {"HSE06": -3.74, "DD-PBE0": -3.78, "r²SCAN": -3.87, "PBEsol": -3.31, "PBEsol on the mesh": -3.48}, "principal_values_in_HSE06_MHz": [-27.8, -16.6, -16.5], "axis_of_b_in_HSE06": "0.10 0.58 0.81", "quadrupole_coupling_eQVzz/h_MHz": {"HSE06": -0.88, "DD-PBE0": -0.88, "r²SCAN": -0.88, "PBEsol": -0.93, "PBEsol on the mesh": -0.94}, "η_in_HSE06": 0.34}, {"nucleus": "¹⁷O", "count": 2, "place_Å": "0.65 3.31 -0.37", "from_the_nearest_atom_with_the_most_spin_Å": 1.94, "neighbours": "4 Zn at 1.94 to 1.99 Å", "spin_on_each_atom": {"HSE06": 0.022, "DD-PBE0": 0.022, "r²SCAN": 0.023, "PBEsol": 0.022, "PBEsol on the mesh": 0.023}, "spin_in_its_sphere_in_HSE06": {"s": 0.002, "p": 0.016}, "isotropic_a_MHz": {"HSE06": -16.6, "DD-PBE0": -16.5, "r²SCAN": -15.6, "PBEsol": -15.1, "PBEsol on the mesh": -15.2}, "core's_part_of_a_in_HSE06_MHz": 2.46, "axial_b_MHz": {"HSE06": -3.36, "DD-PBE0": -3.4, "r²SCAN": -3.53, "PBEsol": -3.07, "PBEsol on the mesh": -3.29}, "principal_values_in_HSE06_MHz": [-23.3, -13.2, -13.2], "axis_of_b_in_HSE06": "0.54 0.84 0.04", "quadrupole_coupling_eQVzz/h_MHz": {"HSE06": -0.89, "DD-PBE0": -0.89, "r²SCAN": -0.9, "PBEsol": -0.96, "PBEsol on the mesh": -0.98}, "η_in_HSE06": 0.2}, {"nucleus": "¹⁷O", "count": 1, "place_Å": "0.64 -0.37 -2.95", "from_the_nearest_atom_with_the_most_spin_Å": 4.56, "neighbours": "4 Zn at 1.93 to 1.99 Å", "spin_on_each_atom": {"HSE06": 0.018, "DD-PBE0": 0.018, "r²SCAN": 0.018, "PBEsol": 0.017, "PBEsol on the mesh": 0.019}, "spin_in_its_sphere_in_HSE06": {"s": 0.002, "p": 0.013}, "isotropic_a_MHz": {"HSE06": -14.3, "DD-PBE0": -14.3, "r²SCAN": -13.4, "PBEsol": -13.3, "PBEsol on the mesh": -13.0}, "core's_part_of_a_in_HSE06_MHz": 1.96, "axial_b_MHz": {"HSE06": -2.75, "DD-PBE0": -2.78, "r²SCAN": -2.86, "PBEsol": -2.36, "PBEsol on the mesh": -2.8}, "principal_values_in_HSE06_MHz": [-19.9, -11.6, -11.5], "axis_of_b_in_HSE06": "-0.54 0.31 0.78", "quadrupole_coupling_eQVzz/h_MHz": {"HSE06": -0.97, "DD-PBE0": -0.97, "r²SCAN": -0.98, "PBEsol": -1.0, "PBEsol on the mesh": -1.0}, "η_in_HSE06": 0.31}], "agreement_between_methods": {"about": "Each is against HSE06. The overlap is 1 − Σ|s − s′|/Σ(|s| + |s′|) over all atoms, and is 1 where their spins are the same. The counts and the mean are over the shells above that have a principal value of 5 MHz or more in HSE06, and the mean is of the changes' sizes, in the principal value whose axis lies nearest to that of HSE06's largest. DD-PBE0 has nearly HSE06's share of exact exchange in this host, so their agreement is little test.", "DD-PBE0": {"overlap_of_the_atoms'_spins": 0.99, "shells_with_the_same_sign_of_a": "7 of 7", "same_strongest_shell": true, "mean_change_in_the_largest_principal_value_percent": 0}, "r²SCAN": {"overlap_of_the_atoms'_spins": 0.94, "shells_with_the_same_sign_of_a": "7 of 7", "same_strongest_shell": true, "mean_change_in_the_largest_principal_value_percent": 3}, "PBEsol": {"overlap_of_the_atoms'_spins": 0.86, "shells_with_the_same_sign_of_a": "7 of 7", "same_strongest_shell": true, "mean_change_in_the_largest_principal_value_percent": 11}}, "host_crystal": {"space_group": "P6_3mc", "primitive_cell_Å": ["3.2354 0.0000 0.0000", "-1.6177 2.8020 0.0000", "0.0000 0.0000 5.2115"], "supercell_matrix": [[2, 4, -1], [1, -3, -1], [-4, -3, -1]], "nearest_image_Å": 12.4}, "run_times": ["a rough start in PBEsol or PBEsol+U, an HSE06 relaxation, and the couplings in HSE06 and then in the three other methods, and in PBEsol on a mesh, in VASP (139 atoms): 7,818 s on 32 vCPUs (AMD EPYC)."]}